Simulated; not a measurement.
{"formula": "BaCaPt10", "space_group": "Pmmm", "property": "Bader charges", "method": {"name": "r²SCAN, with Bader's analysis of the density", "program": "our DFT code", "known_error": "In our tests on over 100 crystals, our DFT code's and VASP's mean charges of an element differed by 0.01 e in the median, and by about 0.3 e at most, in perchlorates, where our DFT code's match a calculation with all the electrons."}, "notes": ["Sites are numbered by element in the order of the structure's list, and are given only where an element's atoms differ by 0.05 e or more.", "A Bader charge is not an oxidation state: in a salt it's usually smaller, and in an alloy it also counts how the atoms share the space.", "Our own script averages the atoms' charges, and gives any maximum of the density on a bond between two like atoms of a non-metal or metalloid to those atoms.", "Electrons between the atoms, as in an electride, count as an atom's unless the density has a maximum there.", "The values leave out spin–orbit coupling."], "structure": {"cell": {"a": 4.357, "b": 5.458, "c": 9.469}, "sites": [["Ba", "1a", 0, 0, 0], ["Ca", "1g", 0, 0.5, 0.5], ["Pt", "1d", 0.5, 0, 0.5], ["Pt", "1f", 0.5, 0.5, 0], ["Pt", "2q", 0, 0, 0.3404], ["Pt", "2r", 0, 0.5, 0.176], ["Pt", "4v", 0.5, 0.2521, 0.2558]], "relaxed_in": "r²SCAN", "starting_structure": "a calculated one from the Alexandria database"}, "values": {"mean_charges_e": {"Ba": 1.36, "Ca": 1.51, "Pt": -0.29}, "charges_of_unlike_sites_e": {"Pt1": -0.25, "Pt2": -0.3, "Pt3": -0.32, "Pt4": -0.31, "Pt5": -0.27}, "mean_basin_volumes_Å3": {"Ba": 22.1, "Ca": 13.3, "Pt": 19.0}}, "ground_state": {"method": "r²SCAN", "program": "our DFT code", "energy_above_hull_meV_per_atom": 5, "magnetic_order": "none"}, "run_times": {"this_property": ["Our DFT code, r²SCAN single point with Bader charges (12 atoms, 392 k-points): 47 s on 4 vCPUs (AMD EPYC)."]}}